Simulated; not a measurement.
{"formula": "Ba2MgS3", "space_group": "Pnma", "property": "Seebeck coefficient against doping and temperature", "of": {"carriers": "holes"}, "method": {"name": "Boltzmann equation at a constant relaxation time, on HSE06's bands with spin–orbit coupling, as our own script fitted them to its levels and r²SCAN's", "program": "The DFT code and BoltzTraP2 26.3.1", "known_error": "In our only tests with gaps over 1 eV in r²SCAN, on three oxides and TiCoSb, whose gaps reach 2.2 eV, it fell short of all 14 measured coefficients, typically by a third. Our checks add no k-points between the lines that a note describes, so a value can occasionally be off by several times what they show, above all where many bands cross near an edge, as in a supercell."}, "notes": ["Each mass is that of one parabolic band with as many holes and the same conductivity or Seebeck coefficient.", "The values without an axis are for grains of all orientations side by side.", "While one sign of carrier conducts, the coefficient depends on how the relaxation time changes with energy, and not on its length. The second set of values has scattering in proportion to the density of states, which in doped crystals missed measurements by more, nearly always falling short, and sometimes had the wrong sign.", "Doping only moves the Fermi level in the static crystal's bands, which is crude at 10²¹ per cm³. Phonon drag and polarons are left out, and whether the crystal can be so doped or so heated isn't calculated.", "The remaining notes are on the crystal's structure and ground state.", "The gap in r²SCAN+rVV10 is typically 20 to 30% too narrow, by our tests."], "values": {"net_doping_per_cm3": [1e+18, 1e+19, 1e+20, 1e+21], "seebeck_coefficient_microvolt_per_K": {"300 K": [530, 335, 164, 61], "600 K": [654, 456, 266, 109], "900 K": [720, 522, 327, 149]}, "seebeck_coefficient_with_scattering_by_density_of_states_microvolt_per_K": {"300 K": [453, 258, 88, 7], "600 K": [563, 366, 176, 29], "900 K": [633, 435, 240, 67]}, "seebeck_coefficient_by_axis_microvolt_per_K": {"a": {"300 K": [546, 351, 181, 60], "600 K": [662, 465, 272, 98], "900 K": [716, 518, 321, 134]}, "b": {"300 K": [564, 369, 199, 93], "600 K": [710, 512, 321, 159], "900 K": [778, 580, 384, 199]}, "c": {"300 K": [516, 321, 146, null], "600 K": [628, 431, 241, null], "900 K": [694, 496, 301, null]}}, "conductivity_over_relaxation_time_1e18_per_ohm_m_s": {"300 K": [0.022, 0.22, 1.9, 12], "600 K": [0.015, 0.15, 1.4, 10], "900 K": [0.01, 0.1, 1.0, 7.8]}, "conductivity_over_relaxation_time_by_axis_1e18_per_ohm_m_s": {"a": {"300 K": [0.019, 0.19, 1.7, 14], "600 K": [0.014, 0.14, 1.4, 10], "900 K": [0.01, 0.1, 0.97, 7.5]}, "b": {"300 K": [0.0081, 0.08, 0.79, 8.2], "600 K": [0.0078, 0.078, 0.78, 7.6], "900 K": [0.0071, 0.071, 0.71, 6.7]}, "c": {"300 K": [0.039, 0.38, 3.2, null], "600 K": [0.022, 0.22, 2.0, null], "900 K": [0.014, 0.14, 1.3, null]}}, "fermi_level_below_the_valence_band_top_eV": {"300 K": [-0.09, -0.03, 0.04, 0.17], "600 K": [-0.26, -0.14, -0.02, 0.14], "900 K": [-0.47, -0.29, -0.11, 0.1]}, "conductivity_mass_in_electron_masses": {"300 K": [1.3, 1.3, 1.5, 2.3], "600 K": [1.9, 1.9, 2.0, 2.8], "900 K": [2.7, 2.7, 2.8, 3.6]}, "seebeck_mass_in_electron_masses": {"300 K": [1.3, 1.4, 1.5, 2.1], "600 K": [1.7, 1.7, 1.8, 2.0], "900 K": [1.9, 1.9, 2.0, 2.0]}, "highest_power_factor_over_relaxation_time_1e10_W_per_m_K2_s": {"300 K": 5.8, "600 K": 13, "900 K": 18}, "doping_at_that_power_factor_per_cm3": {"300 K": 4e+20, "600 K": 5e+20, "900 K": 7e+20}, "seebeck_coefficient_at_that_power_factor_microvolt_per_K": {"300 K": 97, "600 K": 156, "900 K": 176}, "with_a_coefficient_of_at_least_100_microvolt_per_K": {"highest_power_factor_over_relaxation_time_1e10_W_per_m_K2_s": {"300 K": 5.8}, "doping_at_that_power_factor_per_cm3": {"300 K": 4e+20}, "seebeck_coefficient_at_that_power_factor_microvolt_per_K": {"300 K": 100}}, "gap_of_these_bands_eV": 3.21}, "structure": {"cell": {"a": 8.872, "b": 4.317, "c": 17.153}, "sites": [["Ba", "4c", 0.0823, 0.25, 0.2136], ["Ba", "4c", 0.2335, 0.25, 0.9547], ["Mg", "4c", 0.1233, 0.25, 0.6306], ["S", "4c", 0.0043, 0.25, 0.4011], ["S", "4c", 0.1785, 0.25, 0.7705], ["S", "4c", 0.3722, 0.25, 0.5722]], "relaxed_in": "r²SCAN+rVV10", "starting_structure": "a calculated one from the Open Quantum Materials Database"}, "ground_state": {"method": "r²SCAN+rVV10", "program": "dft", "energy_above_hull_meV_per_atom": 0, "magnetic_order": "none"}, "notes_on_the_results": {"notes": ["The bands are r²SCAN's, corrected by a fit to HSE06's own levels at 35 k-points. Near the edges the fit misses a point that is left out of it by about 2 meV, on average.", "The bands have a gap of 3.21 eV, against a gap of 2.67 eV in r²SCAN with spin–orbit coupling.", "The sums count the calculated bands' states within 1.2 eV of the band edges, with BoltzTraP2's limit on the Fermi function's argument (fd._FD_XMAX) set to 60. For the second set, our script finds the mean squared velocity at each energy in bins of 0.005 meV, on up to eight randomly shifted k-meshes.", "BoltzTraP2 interpolated the bands from 342 k-points that symmetry leaves distinct, and misses further points near the edges by about 1 meV. The crystal's lattice planes lie up to 17.2 Å apart, so each k-point near a band edge was put on a line of 16 across the zone, at right angles to those planes. As a check, the sums were repeated with lines of half as many, and with a Fourier series that is smoother from one line to the next, each time with other random shifts. That changes the given tables of Seebeck coefficients and conductivities by 5% or less, with a coefficient's size taken as at least 86 μV/K and at most 500. Any that it changes by over 5%, or doesn't give, is null, as is an axis's coefficient wherever its conductivity is. So is any mass or power factor that rests on one, or itself changes by over 10%, or whose best doping isn't settled.", "The highest power factor is sought among the dopings of 10¹⁷ to 10²¹ per cm³ that give the coefficient the carriers' own sign, and leave the Fermi level within 0.5 eV of the gap. At 300 K its coefficient is under 100 μV/K in size, so the carriers' own conduction of heat would leave a poor thermoelectric.", "The remaining notes are on the crystal's structure and ground state.", "An estimate puts this formula's other structure higher. It rests on a stored DFT result in the DFT code's r²SCAN, shifted by a fit to the scale of the DFT code's r²SCAN+rVV10. Only the shift depends on a structure that a learned potential relaxed."]}, "run_times": {"this_property": ["r²SCAN single point (24 atoms, 16 k-points): 19 s on 4 vCPUs (AMD EPYC).", "r²SCAN single point (24 atoms, 72 k-points): 16 s on 16 vCPUs (AMD EPYC).", "r²SCAN single point with band energies (24 atoms, 16 k-points, bands at 32 k-points): 17 s on 16 vCPUs (AMD EPYC).", "r²SCAN single point with band energies (24 atoms, 16 k-points, bands at 4 k-points): 22 s on 4 vCPUs (AMD EPYC).", "r²SCAN+SOC single point with band energies, 4 runs (24 atoms, 16 k-points): from 14 s (bands at 5 k-points) to 65 s (bands at 57 k-points) on 16 vCPUs, summing to 2.2 min.", "Gaussian-process model of a hybrid's correction to the bands, 3 runs: 1 s each on 4 vCPUs (AMD EPYC), summing to 3 s.", "HSE06+SOC single point with band energies, 4 runs (24 atoms, 8 k-points, light settings): from 84 s (bands at 6 k-points) to 3.5 min (bands at 9 k-points) on 32 vCPUs (Intel Xeon), summing to 10 min.", "r²SCAN+SOC single point with band energies, 4 runs (24 atoms, 16 k-points): from 88 s (bands at 62 k-points) to 2.7 min (bands at 63 k-points) on 16 vCPUs (Intel Xeon), summing to 8.0 min.", "BoltzTraP2, band interpolation and Boltzmann transport, 3 runs (24 atoms, 26 bands): from 17 s (184 irreducible k-points) to 30 s (342 irreducible k-points) on 4 vCPUs (AMD EPYC), summing to 67 s.", "Together these used 8.3 vCPU-hours."]}}